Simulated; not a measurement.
{"formula": "TiTaN", "space_group": "P3m1", "property": "orbital make-up of the electronic states", "method": {"name": "r²SCAN, with Löwdin's projections of the states", "program": "our DFT code", "known_error": "In our tests on 61 crystals, our DFT code and VASP agreed within 0.05 eV on a centre and 1 point on a share nine times in ten, but another choice of orbitals often changes a share by 10 to 60% of itself, and typically moves a centre by 0.1 eV, or by 0.3 for an early metal's d and 0.7 for a metal's p."}, "notes": ["Our DFT code projects the states on free atoms' orbitals, made orthogonal by Löwdin's method, and our own script averages over energy, so counts and shares are approximate.", "A shell's centre is the mean energy of the middle 80% of its filled states, over all its element's atoms, and its marks are the means around their 10% and 90% points. Its count includes its share of the bonds, so a formally empty shell has one too.", "What a shell has below the lowest energy that is counted, as in the 2s bands of N, O and F, is left out, so its count can be short.", "Energies are from the Fermi level, and states are counted down to −12 eV. A shell may have gaps between its marks, so its centre is a mean and needn't be a level. Weight in a distant band can pull a mark far out, and the centre too.", "Densities of states are of both spins, and are converged to about 5%, except beside narrow peaks and in dips. Those at the Fermi level are averaged over about 0.1 eV, so beside a steep edge they take in its tail.", "The rest of the states lies in shells that aren't named, such as most elements' outer s, or in no orbital, as between the atoms. Most metals' empty p shells aren't projected on, so their neighbours' counts and shares take in part of that weight.", "These states are calculated without spin–orbit coupling, which would split Ta 5d."], "structure": {"cell": {"a": 3.026, "c": 4.837}, "sites": [["Ti", "1a", 0, 0, 0], ["Ta", "1b", "1/3", "2/3", 0.4926], ["N", "1c", "2/3", "1/3", 0.7601]], "relaxed_in": "r²SCAN", "starting_structure": "a calculated one from the Alexandria database"}, "values": {"filled_shells": {"Ti 3d": {"electrons_per_atom": 2.7, "centre_eV": -2.48, "lower_mark_eV": -6.4, "upper_mark_eV": -0.7}, "Ta 5d": {"electrons_per_atom": 3.7, "centre_eV": -2.91, "lower_mark_eV": -6.7, "upper_mark_eV": -0.8}, "N 2p": {"electrons_per_atom": 4.1, "centre_eV": -6.19, "lower_mark_eV": -7.5, "upper_mark_eV": -4.0}}, "states_at_the_fermi_level_per_eV_per_atom": 0.26, "mean_states_per_eV_per_atom_in_ranges_from_the_fermi_level": {"−1.5 to 0 eV": 0.48, "−0.3 to 0 eV": 0.19, "0 to 0.3 eV": 0.32, "0 to 1.5 eV": 0.54}, "shares_at_the_fermi_level_percent": {"Ti 3d": 54, "Ta 5d": 39, "N 2p": 4, "the rest": 3}, "states_at_the_fermi_level_per_eV_per_atom_of_its_element": {"Ti 3d": 0.41, "Ta 5d": 0.3, "N 2p": 0.034}}, "ground_state": {"method": "r²SCAN", "program": "our DFT code", "energy_above_hull_meV_per_atom": 42, "magnetic_order": "none"}, "notes_on_the_results": {"notes": ["Within 1.5 eV of the Fermi level the density of states, per eV and atom and averaged over about 0.1 eV, is highest (1.18) at −0.90 eV. It stays above half of that from −1.13 to −0.68 eV. Within 1.5 eV of the Fermi level it is lowest (0.17) at −0.30 eV."]}, "run_times": {"this_property": ["Our DFT code, r²SCAN single point with density of states (3 atoms, 1,352 k-points, 8,750-point k-mesh for the density of states): 27 s on 4 vCPUs (AMD EPYC)."]}}